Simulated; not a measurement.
{"formula": "NiIrF6", "space_group": "R-3", "property": "Mössbauer parameters", "of": {"nucleus": "193Ir"}, "method": {"name": "r²SCAN", "program": "dft", "known_error": "These runs use the DFT code's usual PAW data, as the ground state did."}, "notes": ["Those differ slightly, which adds to the error of any difference between the runs, and can by itself fail a check.", "The hyperfine field rests on the calculated magnetic order, leaves out its orbital and dipolar parts, which can be as large, and isn't given as a value. It has hardly been tested at this nucleus, and may be several times off.", "Spin–orbit coupling is left out, which can move the gradients at and beside Ir. In our tests it moved some heavy elements' by next to nothing, and Bi's in Bi₂Se₃ by over half.", "The gradients are those of the magnetic state, whose order, uneven filling of the orbitals or slight distortion can give a site a gradient or an asymmetry that the structure's symmetry forbids.", "The gradient at Ir depends on how its open d shell is filled, which spin–orbit coupling, left out here, can change. In our tests on four salts of Fe with nearly degenerate d orbitals, the splittings were mostly 1.6 to 3 times too large.", "The remaining notes are on the crystal's structure and ground state.", "r²SCAN+U can choose the wrong magnetic order, or give one to a crystal that really has none."], "caution": "The crystal's structure or ground state is in some doubt; see the notes after the results.", "structure": {"cell": {"a": 4.957, "c": 13.666}, "sites": [["Ni", "3a", 0, 0, 0], ["Ir", "3b", 0, 0, 0.5], ["F", "18f", 0.0082, 0.3559, 0.2499]], "relaxed_in": "r²SCAN+U (U = 2.4 eV on Ni)", "starting_structure": "a calculated one, made by putting other elements into a structure from the Materials Project or the Crystallography Open Database and relaxing it with the learned potential PET-OMat"}, "values": {"sites": {"Ir": {"isomer_shift_mm_per_s": -1.88, "quadrupole_splitting_mm_per_s": 6.55, "Vzz_1e21_V_per_m2": 42.5, "asymmetry": 0, "Vzz_axis": "along c", "contact_hyperfine_field_T": null}}}, "ground_state": {"method": "r²SCAN+U", "program": "dft", "energy_above_hull_meV_per_atom": 0, "magnetic_order": "ferromagnetic"}, "notes_on_the_results": {"notes": ["The parameters are for atoms at rest. Velocities are for the γ ray of 73 keV. They are calculated without the U, on the structure and in the magnetic order that r²SCAN+U gave. The splitting has the sign of eQVzz, for the ground level's tabulated quadrupole moment Q of +751 mb (Stone, IAEA, INDC(NDS)-0833, 2021).", "At Ir the calculation gives a contact hyperfine field of −36.8 T, counted as positive along the crystal's net spin moment.", "By Löwdin's projections in the DFT code, Ir's d orbitals hold 6.70 electrons, and dxy + dx²−y² − (dxz + dyz)/2 − dz² is +0.56, with z along the axis of Vzz. These counts move charge from anions to cations, so they compare only between sites with like neighbours, and to about 0.03 electron. A positive imbalance makes Vzz more positive, but uneven p orbitals, which aren't counted, often outweigh it.", "The isomer shift is against Ir metal, from the density at the nucleus by a straight line that is fitted to the measured shifts of 7 sites. So few sites make the known error itself unsure, and five of them are complex ions, which we calculated in salts of our own choice.", "The remaining notes are on the crystal's structure and ground state.", "The crystal has moments on Ir, which has no U, and in our tests on such compounds the gap in r²SCAN+U was typically a third of HSE06's.", "The ground state leaves out spin–orbit coupling, which is strong on Ir, and can change or remove the moments, and with them the order and any gap.", "A further run with spin–orbit coupling ended with markedly other moments than the ground state's, which may or may not be the coupling's doing."]}, "run_times": {"this_property": ["r²SCAN single point with electric field gradients (8 atoms, 432 k-points, spin-polarised): 30 s on 4 vCPUs (Intel Xeon).", "r²SCAN single point, 2 runs (8 atoms, spin-polarised): 11 s (98 k-points) and 16 s (432 k-points) on 4 vCPUs (AMD EPYC).", "r²SCAN single point (8 atoms, 432 k-points, spin-polarised): 39 s on 4 vCPUs (AMD EPYC).", "Together these used 6.4 vCPU-minutes."]}}